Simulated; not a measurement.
{"formula": "Ba2In7Sn", "space_group": "P-4m2", "property": "plasma frequency and Fermi velocity", "method": {"name": "r²SCAN", "program": "The DFT code and BoltzTraP2 26.3.1", "known_error": "In our tests on 28 metals, its plasma frequencies missed the measured ones by 13% in the median and were mostly too high, most of all in the magnets Fe and FeSn, at 1.7 and 2.6 times the measured."}, "notes": ["BoltzTraP2 interpolated the bands from 8019 irreducible k-points. The sums over the Fermi surface are at 300 K, without spin–orbit coupling. The plasma frequency is Drude's, unscreened. All electrons are taken to have one mean free path λ, which isn't calculated. Correlations that make electrons heavier are left out.", "The remaining notes are on the crystal's structure and ground state.", "r²SCAN puts grey tin, the reference for Sn, about 0.1 eV per atom too far below white tin, the metal (against the real difference in Mehl et al., arXiv:2010.07168). So a metal's formation energy can be about 0.1 eV too high for each Sn atom, as our fit to measured intermetallics also finds, with a wide scatter. That changes its energy above the hull only where elemental Sn is a competing phase."], "values": {"plasma_frequency_eV": 4.55, "rms_fermi_velocity_1e5_m_per_s": 9.5, "resistivity_times_mean_free_path_1e-16_ohm_m2": 24.0, "lowest_plasma_frequency_eV": 1.79, "highest_plasma_frequency_eV": 5.43, "resistivity_times_mean_free_path_along_best_axis_1e-16_ohm_m2": 17.2, "resistivity_times_mean_free_path_along_worst_axis_1e-16_ohm_m2": 108}, "structure": {"cell": {"a": 5.098, "c": 11.829}, "sites": [["Ba", "2g", 0, 0.5, 0.2504], ["In", "1a", 0, 0, 0], ["In", "1b", 0.5, 0.5, 0], ["In", "1c", 0.5, 0.5, 0.5], ["In", "2g", 0, 0.5, 0.6306], ["In", "2g", 0, 0.5, 0.8701], ["Sn", "1d", 0, 0, 0.5]], "relaxed_in": "r²SCAN", "starting_structure": "a calculated one from the Alexandria database"}, "ground_state": {"method": "r²SCAN", "program": "dft", "energy_above_hull_meV_per_atom": 7, "magnetic_order": "none"}, "notes_on_the_results": {"notes": ["The plasma frequency is 5.43 eV in the ab plane and 1.79 along c, with a root mean square of 4.55. On their own k-mesh, these sums have 0.27 states per eV and atom at the Fermi level.", "The resistivity times λ is 17.2 × 10⁻¹⁶ Ω m² in the ab plane and 108 along c, with a harmonic mean of 24.0."]}, "run_times": {"this_property": ["r²SCAN single point with band energies (10 atoms, 144 k-points, bands at 40 k-points): 26 s on 4 vCPUs (AMD EPYC).", "r²SCAN single point with band energies, 16 runs (10 atoms, 144 k-points): from 16 s (bands at 75 k-points) to 1.9 min (bands at 2,005 k-points) on 16 vCPUs (AMD EPYC), summing to 17 min.", "BoltzTraP2, band interpolation and Boltzmann transport, 6 runs (10 atoms, 7 bands): from 5 s (40 irreducible k-points) to 59 s (2,888 irreducible k-points) on 4 vCPUs (Intel Xeon), summing to 1.8 min.", "BoltzTraP2, band interpolation and Boltzmann transport (10 atoms, 7 bands, 8,019 irreducible k-points): 5.5 min on 32 vCPUs (AMD EPYC).", "Together these used 7.5 vCPU-hours."]}}